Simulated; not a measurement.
{"formula": "CaB4O7", "space_group": "P2_1/c", "property": "relaxed structure and ground state", "method": {"name": "BEEF-vdW", "program": "VASP 6.6.1", "in_general": "The crystal is relaxed with density functional theory in VASP, a plane-wave PAW code, using BEEF-vdW, a nonlocal van der Waals functional that was trained on molecules, solids and surfaces, with spin. DFT starts from a learned potential's guess (PET-MAD or PET-OMat) where that lies near the starting structure, and from the starting structure too where the guess goes far. A few collinear magnetic orders are tried wherever a moment survives, and the relaxation keeps the starting symmetry unless such an order lowers it. All this is at 0 K, for perfectly ordered crystals, without zero-point energy, spin–orbit coupling or a Hubbard U. VASP gives the energies, forces and stresses, and our own optimiser moves the atoms and the cell, with the stress corrected for the finite cutoff."}, "values": {"volume_Å3_per_atom": 10.32, "density_g_per_cm3": 2.62, "formation_energy_eV_per_atom": -2.602, "band_gap_eV": 5.77, "least_direct_gap_eV": 5.77, "magnetic_order": "none"}, "structure": {"cell": {"a": 7.941, "b": 9.957, "c": 14.596, "beta": 120.85}, "sites": [["Ca", "4e", 0.0075, 0.1144, 0.343], ["Ca", "4e", 0.3567, 0.0827, 0.0613], ["B", "4e", 0.0827, 0.571, 0.6827], ["B", "4e", 0.1317, 0.71, 0.5535], ["B", "4e", 0.2268, 0.1113, 0.8036], ["B", "4e", 0.224, 0.1774, 0.2094], ["B", "4e", 0.2739, 0.6713, 0.8696], ["B", "4e", 0.2913, 0.5837, 0.0362], ["B", "4e", 0.3025, 0.1092, 0.6545], ["B", "4e", 0.4373, 0.7101, 0.542], ["O", "4e", 0.0023, 0.1497, 0.923], ["O", "4e", 0.0758, 0.028, 0.8032], ["O", "4e", 0.1264, 0.6522, 0.0461], ["O", "4e", 0.1562, 0.2465, 0.2653], ["O", "4e", 0.1962, 0.0461, 0.1795], ["O", "4e", 0.2178, 0.5753, 0.9174], ["O", "4e", 0.2153, 0.67, 0.7632], ["O", "4e", 0.2636, 0.6373, 0.541], ["O", "4e", 0.2735, 0.04, 0.7269], ["O", "4e", 0.3101, 0.0555, 0.5718], ["O", "4e", 0.3141, 0.2501, 0.6627], ["O", "4e", 0.387, 0.7209, 0.4282], ["O", "4e", 0.3996, 0.1134, 0.9109], ["O", "4e", 0.466, 0.6621, 0.0914]], "relaxed_in": "BEEF-vdW", "starting_structure": "a measured one from the Crystallography Open Database", "before_relaxation": {"space_group": "P2_1/c", "cell": {"a": 7.85, "b": 9.95, "c": 14.381, "beta": 120.96}, "sites": [["Ca", "4e", 0.0176, 0.1179, 0.3476], ["Ca", "4e", 0.3633, 0.0809, 0.0667], ["B", "4e", 0.083, 0.568, 0.681], ["B", "4e", 0.131, 0.709, 0.551], ["B", "4e", 0.221, 0.108, 0.802], ["B", "4e", 0.224, 0.18, 0.208], ["B", "4e", 0.278, 0.673, 0.869], ["B", "4e", 0.29, 0.586, 0.035], ["B", "4e", 0.303, 0.106, 0.654], ["B", "4e", 0.436, 0.707, 0.541], ["O", "4e", 0.008, 0.147, 0.926], ["O", "4e", 0.069, 0.025, 0.802], ["O", "4e", 0.121, 0.654, 0.044], ["O", "4e", 0.149, 0.25, 0.261], ["O", "4e", 0.197, 0.049, 0.178], ["O", "4e", 0.219, 0.577, 0.916], ["O", "4e", 0.221, 0.668, 0.761], ["O", "4e", 0.259, 0.637, 0.538], ["O", "4e", 0.272, 0.037, 0.725], ["O", "4e", 0.31, 0.054, 0.57], ["O", "4e", 0.317, 0.248, 0.663], ["O", "4e", 0.386, 0.719, 0.426], ["O", "4e", 0.397, 0.11, 0.912], ["O", "4e", 0.471, 0.665, 0.093]]}}, "measured": ["The calculation began from the structure of COD 1531019 (Zayakina and Brovkin, Kristallografiya, 1977)."], "notes_on_the_results": {"notes": ["Relaxed CaB₄O₇: space group P2_1/c, 96 atoms in the primitive cell, 10.32 Å³ per atom, 2.62 g/cm³", "Neighbours: Ca1 has 8 O at 2.36 to 3.01 Å [1 more O at 3.47 Å]. Ca2 has 9 O (7 at 2.28 to 2.64 and 2 at 3.22 to 3.29 Å) [2 more O at 3.63 to 3.67 Å]. B1, B3, B6 and B8 have 4 O at 1.42 to 1.55 Å. B2, B4, B5 and B7 have 3 O at 1.35 to 1.41 Å. O1 and O13 have 2 B at 1.41 to 1.54 Å (118 to 129° apart) and 2 Ca at 2.41 to 2.63 Å. O2, O4, O6, O11 and O12 have 2 B at 1.37 to 1.52 Å (117 to 127° apart) and 1 Ca at 2.36 to 2.41 Å. O3 and O8 have 2 B (1 at 1.36 to 1.37 and 1 at 1.55 Å) (117 to 119° apart) and 1 Ca at 2.28 to 2.38 Å. O5 and O7 have 2 B at 1.36 to 1.49 Å (127 to 138° apart) and 1 Ca at 2.64 to 2.71 Å. O9 has 2 B at 1.38 and 1.52 Å (122° apart) and 2 Ca at 2.46 and 3.22 Å. O10 has 2 B at 1.35 and 1.46 Å (131° apart) and 1 Ca at 3.01 Å. O14 has 2 B at 1.42 and 1.43 Å (110° apart). The shortest Ca–B distance is 2.88 Å and Ca–Ca 3.91 Å.", "Formation energy: −2.602 eV per atom, from fcc Ca (space group Fm-3m), α-rhombohedral B (space group R-3m) and O₂ molecules.", "Magnetism: no moments survive from a start with parallel spins.", "Band gap (BEEF-vdW): 5.77 eV, direct, at Γ."]}, "run_times": {"this_calculation": ["The learned potential PET-MAD, first guess at the structure, which DFT may not use (96 atoms): 63 s on 4 vCPUs (AMD EPYC).", "VASP, BEEF-vdW single point, 2 runs (96 atoms): 14 min (6 k-points, spin-polarised, light settings) and 22 min (24 k-points) on 32 vCPUs (AMD EPYC).", "The learned potential PET-OMat, finite-difference Hessian to precondition DFT's relaxation (96 atoms): 60 s on 4 vCPUs (AMD EPYC).", "VASP, BEEF-vdW relaxation (96 atoms, 6 k-points, 4 steps): 31 min on 32 vCPUs (AMD EPYC).", "VASP, BEEF-vdW single point with band energies (96 atoms, 12 k-points, bands at 70 k-points): 57 min on 32 vCPUs (AMD EPYC).", "Together these used 66 vCPU-hours."]}}